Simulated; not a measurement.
{"step": "BCl* + H* → HCl* + B*", "face": "Ir(111)", "about": "Part of a network of reactions for the thermal atomic layer deposition of Ir on itself. The slab was cut from the crystal at rev-vdW-DF2's lattice (a = 3.859 Å), and is 11.1 Å thick, with its lowest 67% of atoms held. In rev-vdW-DF2's tests of this slab with Cl, CO and an adatom, a finer k-mesh than the energies' moved an energy of adsorption by up to 0.02 eV (1.0%), a wider cell (where the site was the same) by 0.05 eV (2.3%), and more held layers by 0.06 eV (2.9%), where the percentages are of those energies' mean size.", "method": "Plane-wave PAW DFT in our DFT code. rev-vdW-DF2 made the structures and vibrations, from starts that learned potentials proposed, and r²SCAN+rVV10, optB88-vdW and RPBE are single points on those structures. optB88-vdW is close kin to rev-vdW-DF2, so their agreement shows little, and RPBE has no dispersion, so it binds large fragments too weakly. A star marks what is adsorbed. Each fragment is alone in its cell on a clean face, where a film that grows is crowded and rough. Energies are electronic, with no zero-point energy unless they say so. The slab is Ir96, with its lowest 64 atoms held, in a cell of 1.03 nm² by 27.5 Å, with a dipole correction. Its k-mesh is 2×2 shifted for structures and 3×3 shifted for energies, which are extrapolated from a Gaussian smearing of 0.2 eV. Each energy had a search for lower electronic states. rev-vdW-DF2's also tested for a magnet, and the other methods have spin only where it found one. Wavenumbers are with the slab held still, so by the reduced mass the stretch of a bond to one of its atoms is too low, by up to about half where that atom is much the lighter. Reactants and products are each at their lowest found, and apart, from runs that aren't among those timed here. Atoms count as bonded within 1.22 times the sum of their covalent radii plus 0.1 Å, and hollows of different stacking aren't told apart.", "search": "The learned potential PET-MAD began 18 scans and 40 guesses with the bonds half made, and refined the lowest, which it also tried at 24 other places. Another learned potential climbed from 32 copies of the lowest tops. DFT tried 2 of the lowest paths, and a lower one may exist. Moves between sites and conformers are taken to be faster than the step. One calculator jumped between all these structures, which is the likely cause of any warning on its trajectory's energy.", "known_errors": ["Against 15 barriers of small molecules on Ru, Rh, Ir and NiAl, derived from measurements (three are those of functionals that match molecular beams, one of them RPBE), the mean absolute error was 0.41 eV (46% of the mean size) in rev-vdW-DF2, 0.50 (55%) in r²SCAN+rVV10, 0.35 (39%) in optB88-vdW and 0.16 (18%) in RPBE. On average rev-vdW-DF2 put the 7 from the gas 0.56 eV (77%) too low, the 5 splittings on the surface 0.29 eV (31%) too low and the 3 recombinations 0.28 eV (22%) too high. In rev-vdW-DF2, 29 differences between them of over 0.2 eV (0.87 on average) were 58% off, and 86% had the right sign. So rev-vdW-DF2 missed our pass mark (0.2 eV and 25%, with differences under 50% off and 85% right in sign). RPBE met it. Trends between faces are barely tested. No measured case had a halogen, a precursor or a large ligand, or was on Mo or a silicide.", "A random 162 steps were searched again on PET-MAD alone, about three times as hard and from another seed. In rev-vdW-DF2 its top was over 0.1 eV lower (about 14% of a typical barrier) in 24, and that much higher in 11. Only 10 of the lower ones were converged saddles that lead to the products, and those were at most 0.5 eV lower.", "As a test of the program alone, VASP made r²SCAN+rVV10 single points on the same structures for 1099 steps of smaller fragments without spin. Its barriers differed from our DFT code's by a mean 0.004 eV (0.6% of their mean size), and by at most 0.03."], "outcome": "On the lowest proposed path DFT couldn't converge this step's saddle, so the barrier is only an estimate, which may be too high or too low. The top is no stationary point: DFT relaxed it with its reacting coordinates held where PET-MAD's path was highest, and with springs on any other bond within the adsorbate that was about to part. ", "reaction_energy_eV": {"rev-vdW-DF2": 1.8, "r²SCAN+rVV10": 1.81, "optB88-vdW": 1.82, "RPBE": 1.95, "range": "0.15 eV, 8% of their mean size (0.02 eV without RPBE)", "signs": "agree"}, "in_rev-vdW-DF2": {"apart": {"BCl*": "B to 3 Ir", "H*": "H to 1 Ir", "B*": "B to 3 Ir", "HCl*": "Cl to 1 Ir"}, "at_the_top": {"bonds_to_the_slab_Å": {"B1–Ir(s)": [2.02, 2.02, 2.06]}, "own_bonds_Å": {"Cl2–H3": 1.38}, "bader_charge_e": 0.48, "bader_charges_e": {"B1": 0.47, "Cl2": -0.29, "H3": 0.3}, "work_function_eV": {"clean": 5.75, "with_it": 5.55}, "d_band_centre_of_the_bonded_atoms_when_clean_eV": -2.13, "largest_move_of_a_slab_atom_Å": 0.12, "wavenumbers_cm-1": "191i 44 57 267 381 450 503 561 1813", "structure_Å": "B1 0.00 0.00 1.23; Cl2 0.23 0.95 3.39; H3 0.28 1.82 2.32; Ir(s) -1.46 -0.78 0.07; Ir(s) 1.44 -0.80 0.07; Ir(s) -0.02 1.70 0.06"}}, "notes": ["In RPBE the top lies below the reactants or the products, so the barrier is only the rise to the higher of those."], "run_times": ["a search for a fragment's poses with the learned potential PET-MAD (98 atoms): 330 s on 16 vCPUs (Intel Xeon).", "a search for a step's saddles with the learned potential PET-MAD (99 atoms): 2,204 s on 16 vCPUs (AMD EPYC).", "rev-vdW-DF2 search for a saddle and its ends in our DFT code, with the learned potential PET-MAD choosing the steps, 2 runs (99 atoms): 1,282 to 2,015 s each on 16 vCPUs (AMD EPYC, Intel Xeon).", "rev-vdW-DF2 relaxation of a slab in our DFT code (96 atoms): 58 s on 16 vCPUs (AMD EPYC).", "rev-vdW-DF2 single point on a slab in our DFT code, with a search for lower electronic states, 3 runs (96 to 99 atoms): 30 to 673 s each on 16 vCPUs (AMD EPYC, Intel Xeon).", "r²SCAN+rVV10 single point on a slab in our DFT code, with a search for lower electronic states, 2 runs (96 to 99 atoms): 206 to 555 s each on 16 vCPUs (AMD EPYC, Intel Xeon).", "optB88-vdW single point on a slab in our DFT code, with a search for lower electronic states, 2 runs (96 to 99 atoms): 52 to 82 s each on 16 vCPUs (AMD EPYC).", "RPBE single point on a slab in our DFT code, with a search for lower electronic states, 2 runs (96 to 99 atoms): 39 to 71 s each on 16 vCPUs (AMD EPYC, Intel Xeon).", "searches for saddles and their ends with a learned potential, and not DFT (99 atoms): 12 s on one shared H100.", "rev-vdW-DF2 force constants of an adsorbate by finite differences in our DFT code (99 atoms): 367 s on 16 vCPUs (AMD EPYC)."]}